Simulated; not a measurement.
{"formula": "LaScIn6", "space_group": "P4/mmm", "property": "orbital make-up of the electronic states", "method": {"name": "r²SCAN, with Löwdin's projections of the states", "program": "our DFT code", "known_error": "In our tests on 61 crystals, our DFT code and VASP agreed within 0.05 eV on a centre and 1 point on a share nine times in ten, but another choice of orbitals often changes a share by 10 to 60% of itself, and typically moves a centre by 0.1 eV, or by 0.3 for an early metal's d and 0.7 for a metal's p."}, "notes": ["Our DFT code projects the states on free atoms' orbitals, made orthogonal by Löwdin's method, and our own script averages over energy, so counts and shares are approximate.", "A shell's centre is the mean energy of the middle 80% of its filled states, over all its element's atoms, and its marks are the means around their 10% and 90% points. Its count includes its share of the bonds, so a formally empty shell has one too.", "Energies are from the Fermi level, and states are counted down to −12 eV, or −17 for La 5d, Sc 3d, In 5s and In 5p. A shell may have gaps between its marks, so its centre is a mean and needn't be a level. Weight in a distant band can pull a mark far out, and the centre too.", "Densities of states are of both spins, and are converged to about 5%, except beside narrow peaks and in dips. Those at the Fermi level are averaged over about 0.1 eV, so beside a steep edge they take in its tail.", "The rest of the states lies in shells that aren't named, such as most elements' outer s, or in no orbital, as between the atoms. Most metals' empty p shells aren't projected on, so their neighbours' counts and shares take in part of that weight.", "The d shells of La and Sc are wide enough to take in part of the neighbours' states, so their weight in the filled states and at the Fermi level can be too high.", "The f shell of La is empty in the free atom, so its count is mixed in from other states, and its weight in the filled states and at the Fermi level depends much on the projection.", "These states are calculated without spin–orbit coupling, which would split In 5p."], "values": {"filled_shells": {"La 5d": {"electrons_per_atom": 2.5, "centre_eV": -2.2, "lower_mark_eV": -5.8, "upper_mark_eV": -0.4}, "La 4f": {"electrons_per_atom": 0.1, "centre_eV": -1.12, "lower_mark_eV": -3.8, "upper_mark_eV": -0.1}, "Sc 3d": {"electrons_per_atom": 2.0, "centre_eV": -1.56, "lower_mark_eV": -5.0, "upper_mark_eV": -0.2}, "In 5s": {"electrons_per_atom": 1.1, "centre_eV": -5.33, "lower_mark_eV": -8.3, "upper_mark_eV": -1.9}, "In 5p": {"electrons_per_atom": 1.9, "centre_eV": -2.97, "lower_mark_eV": -7.1, "upper_mark_eV": -0.7}}, "states_at_the_fermi_level_per_eV_per_atom": 0.52, "mean_states_per_eV_per_atom_in_ranges_from_the_fermi_level": {"−1.5 to 0 eV": 0.52, "−0.3 to 0 eV": 0.52, "0 to 0.3 eV": 0.38, "0 to 1.5 eV": 0.54}, "shares_at_the_fermi_level_percent": {"In 5p": 41, "Sc 3d": 21, "In 5s": 16, "La 5d": 13, "La 4f": 4, "the rest": 4}, "states_at_the_fermi_level_per_eV_per_atom_of_its_element": {"La 5d": 0.56, "La 4f": 0.17, "Sc 3d": 0.87, "In 5s": 0.11, "In 5p": 0.29}}, "structure": {"cell": {"a": 4.648, "c": 9.216}, "sites": [["La", "1a", 0, 0, 0], ["Sc", "1b", 0, 0, 0.5], ["In", "1c", 0.5, 0.5, 0], ["In", "1d", 0.5, 0.5, 0.5], ["In", "4i", 0, 0.5, 0.265]], "relaxed_in": "r²SCAN", "starting_structure": "a calculated one from the Alexandria database"}, "ground_state": {"method": "r²SCAN", "program": "our DFT code", "energy_above_hull_meV_per_atom": 7, "magnetic_order": "none"}, "notes_on_the_results": {"notes": ["Within 1.5 eV of the Fermi level the density of states, per eV and atom and averaged over about 0.1 eV, is highest (0.88) at the upper end of that range. Within 1.5 eV of the Fermi level it is lowest (0.33) at +0.25 eV."]}, "run_times": {"this_property": ["Our DFT code, r²SCAN single point with density of states (8 atoms, 256 k-points, 1,372-point k-mesh for the density of states): 15 s on 16 vCPUs (AMD EPYC)."]}}